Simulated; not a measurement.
{"formula": "Pb2CoPoO6", "space_group": "P-1", "property": "refractive index and optical absorption", "method": {"name": "r²SCAN+U by independent particles, moved to HSE06's gap, without excitons, local fields, phonons or spin–orbit coupling", "program": "dft", "known_error": "We have no test on magnets, and in our tests on 54 other crystals with direct gaps over 1.2 eV, it missed the refractive index measured below the gap by 3% on average."}, "notes": ["In a magnet one shift for all transitions is crude, and those within an ion's own shell, which colour many such crystals, are missing. If p, d or f levels of Pb and Po form a band edge, spin–orbit coupling mixes them, which can brighten a weak or forbidden transition, though not one that parity forbids, and can shrink the spread between polarisations.", "The onsets share the error of HSE06's gap. In our tests on 44 magnetic insulators of 3d metals, HSE06 missed the measured gap, mostly an edge of absorption, by 0.7 eV on average, and was usually too wide.", "The remaining notes are on the crystal's structure and ground state.", "The crystal's structure is within 0.1 Å of space group C2/m.", "Nearly all the compounds of Po from which the hull is built are copies of like elements' compounds, so a missing competing phase is likelier than usual.", "In our tests on oxides, the gap in r²SCAN with a U missed measured ones by 0.5 eV on average, and was about as often too wide as too narrow.", "r²SCAN+U can choose the wrong magnetic order, or give one to a crystal that really has none.", "With a U, an order of the d orbitals can distort a crystal far more than it really does."], "values": {"refractive_index_at_long_wavelengths": 2.69, "electronic_permittivity": 7.25, "refractive_index_at_589_nm": 3.27, "refractive_index_at_589_nm_by_polarisation": {"at 28° from c": 3.21, "at 45° from a": 3.23, "another way at 45° from a": 3.37}, "birefringence_at_long_wavelengths": 0.119, "birefringence_at_589_nm": 0.165, "abbe_number": null, "onset_of_direct_absorption_at_1_per_μm_eV": 1.46, "onset_above_band_gap_eV": 0.3, "onset_of_direct_absorption_at_10_per_μm_eV": 2.05, "direct_absorption_at_589_nm_per_μm": 13, "efficiency_of_an_ideal_solar_cell_0.5_μm_thick_by_direct_absorption_percent": 24.7}, "structure": {"cell": {"a": 5.754, "b": 5.766, "c": 5.767, "alpha": 119.96, "beta": 118.75, "gamma": 91.01}, "sites": [["Pb", "2i", 0.2336, 0.7504, 0.4843], ["Co", "1a", 0, 0, 0], ["Po", "1e", 0.5, 0.5, 0], ["O", "2i", 0.2055, 0.7018, 0.9975], ["O", "2i", 0.2137, 0.2033, 0.5045], ["O", "2i", 0.3238, 0.2485, 0.0695]], "relaxed_in": "r²SCAN+U (U = 2.3 eV on Co)", "starting_structure": "a guess, made by putting other elements into another crystal's structure, with its cell estimated from like compounds, by learned potentials and a fit to DFT's volumes"}, "ground_state": {"method": "r²SCAN+U", "program": "dft", "energy_above_hull_meV_per_atom": 141, "magnetic_order": "antiferromagnetic"}, "notes_on_the_results": {"notes": ["Every transition is moved up by 0.54 eV, which makes the least direct gap 1.31 eV, as in HSE06. The band gap in HSE06 is 1.17 eV, and without phonons nothing is absorbed between the two.", "The transition across r²SCAN+U's least direct gap is forbidden or nearly so: its Kane energy 2|p|²/m is under 0.01 eV. No transition at that point up to 3.0 eV higher has a mean Kane energy of 1 eV.", "Some polarisation reaches 1 per μm at 1.40 eV, and at 1.59 eV all of them do, a spread of 0.19 eV. The first polarisation lies at 42° from c and the last at 48° from a, 82° apart.", "Up to 8 eV, the mean ε₂, smoothed by 0.1 eV, has peaks of 5.2 at 2.3 eV and 9.1 at 7.2 eV.", "Light of 589 nm lies above the direct gap, so the index there is the real part of a complex one, which we haven't tested and which can change fast with the wavelength. The mean index doesn't rise from 656 nm to 486, where it is 3.16 and 2.63, so it has no Abbe number.", "Sunlight (AM1.5G) offers 41.7 mA/cm² above the band gap of 1.17 eV, of which a film 500 nm thick on a mirror, with no reflection at its front, absorbs 31.1 by direct transitions. With only the radiative loss of a perfect absorber with that gap, a film's efficiency would be 24.7%.", "The remaining notes are on the crystal's structure and ground state.", "The crystal's relaxation began in space group R-3 with 10 atoms in the primitive cell, and didn't keep that symmetry."]}, "run_times": {"this_property": ["HSE06 single point with band energies (20 atoms, 24 k-points, bands at 4 k-points, spin-polarised): 74 s on 16 vCPUs (Intel Xeon).", "r²SCAN+U single point with independent-particle optics, 2 runs (20 atoms, 150 k-points, spin-polarised): 3.4 min (1 k-point for the optics, 36 empty bands) and 24 min (70 empty bands, k·p interpolation between the k-points) on 16 vCPUs.", "Together these used 7.7 vCPU-hours."]}}